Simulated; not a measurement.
{"formula": "Ca3Pb(CO3)4", "space_group": "R32", "property": "orbital make-up of the electronic states", "method": {"name": "r²SCAN, with Löwdin's projections of the states", "program": "our DFT code", "known_error": "In our tests on 61 crystals, our DFT code and VASP agreed within 0.05 eV on a centre and 1 point on a share nine times in ten, but another choice of orbitals often changes a share by 10 to 60% of itself, and typically moves a centre by 0.1 eV, or by 0.3 for an early metal's d and 0.7 for a metal's p."}, "notes": ["Our DFT code projects the states on free atoms' orbitals, made orthogonal by Löwdin's method, and our own script averages over energy, so counts and shares are approximate.", "A shell's centre is the mean energy of the middle 80% of its filled states, over all its element's atoms, and its marks are the means around their 10% and 90% points. Its count includes its share of the bonds, so a formally empty shell has one too.", "What a shell has below the lowest energy that is counted, as in the 2s bands of N, O and F, is left out, so its count can be short.", "Energies are from the valence-band top, and states are counted down to −12 eV, or −17 for Pb 6s. A shell may have gaps between its marks, so its centre is a mean and needn't be a level. Weight in a distant band can pull a mark far out, and the centre too.", "The shares of the highest filled and the lowest empty state are means over any states that are degenerate with them. Those within 0.3 eV can differ, since a flatter band nearby can outweigh that state.", "The rest of the states lies in shells that aren't named, such as most elements' outer s, or in no orbital, as between the atoms. Most metals' empty p shells aren't projected on, so their neighbours' counts and shares take in part of that weight.", "The empty d shell of Ca is projected on for the shares, and not for the counts.", "The d shell of Ca is wide enough to take in part of the neighbours' states, so its weight in the filled states can be too high.", "These states are calculated without spin–orbit coupling, which would split Pb 6p.", "The remaining notes are on the crystal's structure and ground state.", "The gap in r²SCAN is typically 20 to 30% too narrow, by our tests.", "With spin–orbit coupling a gap in r²SCAN is usually too narrow, so it needn't be nearer the real one than the gap without."], "values": {"filled_shells": {"Pb 6s": {"electrons_per_atom": 1.9, "centre_eV": -5.44, "lower_mark_eV": -8.6, "upper_mark_eV": -0.7}, "Pb 6p": {"electrons_per_atom": 0.8, "centre_eV": -3.9, "lower_mark_eV": -7.6, "upper_mark_eV": -1.7}, "C 2p": {"electrons_per_atom": 1.4, "centre_eV": -6.06, "lower_mark_eV": -6.7, "upper_mark_eV": -5.4}, "O 2p": {"electrons_per_atom": 4.9, "centre_eV": -3.23, "lower_mark_eV": -7.1, "upper_mark_eV": -0.7}}, "shares_within_0.3_eV_of_the_valence_band_top_percent": {"O 2p": 91, "Pb 6s": 6, "Ca 3d": 2, "the rest": 1}, "shares_within_0.3_eV_of_the_conduction_band_bottom_percent": {"Pb 6p": 62, "C 2p": 11, "O 2p": 10, "Ca 3d": 5, "the rest": 12}, "shares_of_the_highest_filled_state_percent": {"O 2p": 84, "Pb 6s": 12, "Ca 3d": 2, "C 2p": 1, "the rest": 1}, "shares_of_the_lowest_empty_state_percent": {"Pb 6p": 67, "O 2p": 8, "C 2p": 4, "Ca 3d": 4, "the rest": 17}}, "structure": {"cell": {"a": 10.192, "c": 8.735}, "sites": [["Ca", "9d", 0.5339, 0, 0], ["Pb", "3a", 0, 0, 0], ["C", "3b", 0, 0, 0.5], ["C", "9e", 0.4658, 0, 0.5], ["O", "9e", 0.5919, 0, 0.5], ["O", "9e", 0.8738, 0, 0.5], ["O", "18f", 0.0067, 0.2074, 0.824]], "relaxed_in": "r²SCAN", "starting_structure": "a calculated one from the Alexandria database"}, "ground_state": {"method": "r²SCAN", "program": "our DFT code", "energy_above_hull_meV_per_atom": 12, "magnetic_order": "none"}, "run_times": {"this_property": ["Our DFT code, r²SCAN single point with density of states, 2 runs (20 atoms, 4×4×4 k-mesh, 9×9×9 k-mesh for the density of states): 30 to 50 s each on 16 vCPUs (Intel Xeon).", "Of these, the runs added for the analysis of the shells (methods run: r²SCAN) used 13 vCPU-minutes.", "Of these, the runs added for the analysis of the band edges (methods run: r²SCAN) used 8.0 vCPU-minutes.", "A calculation may also rest on runs that weren't added for it."]}}